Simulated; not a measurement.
{"formula": "BaCaZnTe3", "space_group": "Cmcm", "property": "band gap", "method": {"name": "HSE06, without phonons or spin–orbit coupling, but for the values that name the coupling", "program": "dft", "known_error": "In our tests on 150 semiconductors to which it gave 1 to 4 eV, HSE06 missed the measured gap by 0.3 eV on average, and was up to about 1 eV too narrow in ionic ones."}, "notes": ["The change that spin–orbit coupling makes to the gap is from HSE06 made self-consistent with it.", "In our tests on 16 gaps under 4 eV, HSE06 with the coupling was 0.2 eV narrower than measured on average, and it can be 1 eV narrower in an ionic crystal.", "Coordinates of k are in the reciprocal axes of the conventional cell."], "structure": {"cell": {"a": 4.499, "b": 14.931, "c": 11.73}, "sites": [["Ba", "4c", 0, 0.2498, 0.25], ["Ca", "4a", 0, 0, 0], ["Zn", "4c", 0, 0.5374, 0.25], ["Te", "4c", 0, 0.9302, 0.25], ["Te", "8f", 0, 0.36, 0.5671]], "relaxed_in": "r²SCAN+rVV10", "starting_structure": "a calculated one from the Open Quantum Materials Database"}, "values": {"band_gap_eV": 2.02, "gap_type": "indirect", "valence_top_at": "Γ", "conduction_bottom_at": "zone-boundary point k = (0, 1, 0)", "least_direct_gap_eV": 2.26, "least_direct_gap_at": "zone-boundary point k = (0, 1, 0)", "band_gap_with_spin_orbit_eV": 1.73, "least_direct_gap_with_spin_orbit_eV": 2.09}, "ground_state": {"method": "r²SCAN+rVV10", "program": "dft", "energy_above_hull_meV_per_atom": 18, "band_gap_eV": 1.64, "band_gap_with_spin_orbit_eV": 1.39, "magnetic_order": "none"}, "run_times": {"this_property": ["HSE06 single point with band energies (12 atoms, 24 k-points, bands at 2 k-points): 21 s on 16 vCPUs (AMD EPYC).", "HSE06 single point (12 atoms, 12 k-points): 9 s on 16 vCPUs (AMD EPYC).", "HSE06+SOC single point (12 atoms, 12 k-points): 44 s on 16 vCPUs (AMD EPYC).", "Together these used 20 vCPU-minutes."]}}